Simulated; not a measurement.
{"formula": "AgRuO4", "space_group": "I4_1/a", "property": "magnetic ground state among collinear orders", "method": {"name": "r²SCAN", "program": "dft", "known_error": "On oxides and halides that come out as metals without a U in our tests, it told rightly whether a magnet has a net moment or is an antiferromagnet in 25 of 44, and gave moments to 32 of 38 that have no magnetic order. Its competing phases and elements may have used one too. Put on one zero, their energies agreed within 0.13 meV per atom in nine of ten, but about one magnetic run in fifty ended in another state."}, "notes": ["The moments are spins alone, and a site's is that within a sphere whose radius is about 0.4 of its atom's shortest bond.", "Without a U, r²SCAN can turn an insulating oxide or halide with moments into a metal.", "r²SCAN can give a metal moments that are too large, or that the real one lacks, and can choose the wrong order."], "caution": "Some of these results are doubtful; see the notes after them.", "structure": {"origin_choice": 2, "cell": {"a": 5.134, "c": 11.762}, "sites": [["Ag", "4a", 0, 0.25, 0.125], ["Ru", "4b", 0, 0.25, 0.625], ["O", "16f", 0.1514, 0.0077, 0.7047]], "relaxed_in": "r²SCAN", "starting_structure": "a calculated one from the Materials Project"}, "values": {"magnetic_order": "antiferromagnetic", "kind_of_order_is_decided_in_this_method": true, "net_moment_μB_per_formula_unit": 0.0, "site_moments_μB": {"Ru": [0.26, -0.26], "O": [0.05, -0.05]}, "list_of_orders": [{"order": "the ground state's order (spins opposed in half of the Ru–Ru pairs at 3.90 Å)", "energy_meV_per_magnetic_atom": -2.4}, {"order": "no moments", "energy_meV_per_magnetic_atom": 0}]}, "ground_state": {"method": "r²SCAN", "program": "dft", "energy_above_hull_meV_per_atom": 15}, "notes_on_the_results": {"notes": ["By their coarse meshes of k-points, the list's energies can be several meV off.", "Spins are opposed in half of the Ru–Ru pairs at 3.90 Å and in all at 5.13 Å. The spins form (110) layers 1.8 Å apart, two up and two down.", "This is the lowest state found from eight collinear starts. The list's distances and energies, per Ru, are from rougher runs with fewer k-points, on the structure relaxed from parallel spins. With the two compared states relaxed and with the full k-points, this state lies 7.4 meV per Ru below the state without moments.", "In its magnetic order, a distortion strains the crystal by up to 0.3%, which is averaged out in the structure that is given."]}}